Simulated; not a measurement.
{"formula": "Ni3(PO4)2", "space_group": "P2_1/c", "property": "dielectric response", "method": {"name": "r²SCAN+U (U = 2.4 eV on Ni) finite displacements for the vibrations and the Born charges, by forces and Berry phases, and HSE06 perturbation theory for the electronic permittivity, at 0 K, in its magnetic order and averaged over that order's domains", "program": "dft", "known_error": "In our tests of this method on magnetic insulators in which HSE06 gave a value, most of them with a U, the electronic permittivity was typically 5% from the measured one (12 crystals, whose mean errors reached 10%), and the static one typically 7% (15, many measured at room temperature, whose mean errors reached 21%)."}, "notes": ["The indices and the reflectance, at normal incidence, hold well below the gap and above the vibrations, and the polarisability is by Clausius and Mossotti's relation. A single permittivity is a mean over directions, and the single index and the reflectance follow from the mean electronic permittivity. The principal indices are listed lowest first, and the birefringence is their spread.", "Tensors have x along a and y in the plane of a and b, and a Born tensor is that of the atom at its site's listed position, with a row for each direction of the field. An element's sites are numbered in the structure's order.", "The listed frequencies are harmonic, at Γ and transverse, with each degenerate set given once. Stability away from Γ wasn't calculated.", "The remaining notes are on the crystal's structure and ground state.", "In our tests on oxides of divalent Mn or Ni, the gap in r²SCAN with a U was mostly too narrow, by up to 1.8 eV.", "r²SCAN+U can choose the wrong magnetic order, or give one to a crystal that really has none."], "caution": "Some of these results are doubtful; see the notes after them.", "structure": {"cell": {"a": 5.833, "b": 4.705, "c": 10.119, "beta": 91.07}, "sites": [["Ni", "2a", 0, 0, 0], ["Ni", "4e", 0.2575, 0.0133, 0.7261], ["P", "4e", 0.249, 0.578, 0.9052], ["O", "4e", 0.0341, 0.7345, 0.838], ["O", "4e", 0.2325, 0.2452, 0.3986], ["O", "4e", 0.2437, 0.6922, 0.0478], ["O", "4e", 0.4489, 0.7003, 0.8269]], "relaxed_in": "r²SCAN+U (U = 2.4 eV on Ni)", "starting_structure": "a measured one from the Crystallography Open Database"}, "values": {"static_permittivity": 6.35, "electronic_permittivity": 3.16, "ionic_permittivity": 3.18, "refractive_index": 1.78, "principal_refractive_indices": [1.719, 1.804, 1.81], "birefringence": 0.09, "reflectance_below_the_gap": 0.078, "electronic_polarisability_Å3_per_formula_unit": 13.9, "static_permittivity_tensor": [[6.06, 0, -0.47], [0, 6.66, 0], [-0.47, 0, 6.32]], "electronic_permittivity_tensor": [[3.06, 0, -0.14], [0, 3.28, 0], [-0.14, 0, 3.15]], "born_charges_e": [{"site": "Ni1", "mean": 2.04, "tensor": [[1.73, -0.26, -0.44], [-0.15, 2.63, -0.04], [-0.52, 0.09, 1.75]]}, {"site": "Ni2", "mean": 2.25, "tensor": [[2.26, -0.02, -0.04], [-0.13, 2.06, -0.03], [-0.04, -0.11, 2.44]]}, {"site": "P", "mean": 3.52, "tensor": [[3.32, 0.1, -0.38], [-0.22, 3.8, -0.04], [-0.28, 0.07, 3.45]]}, {"site": "O1", "mean": -1.75, "tensor": [[-1.92, 0.1, -0.2], [0.11, -1.68, 0.08], [-0.17, 0.1, -1.64]]}, {"site": "O2", "mean": -1.68, "tensor": [[-1.13, 0.28, 0.23], [0.25, -2.58, 0.2], [0.22, 0.17, -1.34]]}, {"site": "O3", "mean": -1.67, "tensor": [[-1.23, 0.29, 0.04], [0.31, -1.46, -0.03], [0.07, -0.17, -2.33]]}, {"site": "O4", "mean": -1.69, "tensor": [[-2.17, -0.03, 0.57], [0.15, -1.45, 0.36], [0.45, 0.42, -1.45]]}], "infrared_active_frequencies_cm-1": [112, 137, 165, 166, 176, 202, 205, 210, 219, 220, 247, 270, 270, 293, 296, 346, 348, 353, 361, 363, 364, 446, 451, 510, 516, 526, 538, 573, 585, 615, 633, 864, 879, 962, 972, 1051, 1072, 1080, 1135], "permittivity_that_each_adds": [0.0, 0.01, 0.0, 0.06, 0.03, 0.01, 0.01, 0.02, 0.06, 0.14, 0.22, 0.0, 0.0, 0.4, 0.62, 0.17, 0.02, 0.09, 0.08, 0.08, 0.04, 0.04, 0.01, 0.01, 0.14, 0.0, 0.01, 0.13, 0.01, 0.16, 0.03, 0.14, 0.01, 0.05, 0.03, 0.18, 0.16, 0.03, 0.0], "other_optical_frequencies_cm-1": [117, 120, 156, 167, 187, 187, 211, 212, 234, 248, 278, 278, 296, 316, 318, 340, 344, 345, 411, 418, 488, 501, 547, 556, 603, 617, 635, 649, 869, 879, 961, 963, 1046, 1053, 1081, 1083], "highest_polar_longitudinal_frequency_cm-1": 1163}, "measured": ["Measured: static permittivity 6.23 (polycrystal, microwave resonance near 10 GHz)."], "ground_state": {"method": "r²SCAN+U", "program": "dft", "energy_above_hull_meV_per_atom": 0, "magnetic_order": "ferrimagnetic", "kind_of_order_is_decided_in_this_method": false}, "notes_on_the_results": {"notes": ["Perturbation theory here doesn't take r²SCAN with spin, so the electronic permittivity is HSE06's, on the same structure. The field's k-mesh was a little too coarse. So HSE06's response is corrected by half of the change that PBEsol+U shows from that mesh to a converged one, since HSE06's electronic permittivity changed by about that share in our tests. Uncorrected, the mean electronic permittivity is 3.16.", "Of the 3.18 that the ions add to the mean permittivity, 0.62 comes from the vibration at 296 cm⁻¹ (kinetic energy 58% Ni and 34% O) and 0.40 from that at 293 cm⁻¹ (47% O, 38% Ni and 15% P). The lowest vibration that adds 0.1 or more is at 220 cm⁻¹ (68% Ni and 25% O), and adds 0.14. The polar vibrations' mean frequency, weighted by what each adds and taken over inverse squares, is 335 cm⁻¹. That leaves out those under 176 cm⁻¹, which together add only 0.07.", "The lowest optical vibration's kinetic energy is 50% Ni, 33% O and 17% P, and the highest one's 57% O and 43% P.", "The structure's symmetry forbids piezoelectricity.", "For comparison, the crystal was relaxed again and calculated wholly in PBEsol, with a U of 6.2 eV on Ni. Its volume there is 0.2% larger. That gives a mean electronic permittivity of 3.46 and a static one of 6.76, with the lowest vibration at 109 cm⁻¹. That relaxation, and any run in PBEsol with phonons or Berry phases, count in this record's times, but not in its values.", "The remaining notes are on the crystal's structure and ground state.", "The magnetic order is undecided, since the lowest states are too close to rank with confidence.", "The gap depends on the order: in r²SCAN+U and on the same k-points, another state, with opposed spins and no net moment, has a gap that is 0.06 eV wider."]}, "run_times": {"this_property": ["r²SCAN+U finite-difference Γ-point phonons with their ground state (26 atoms, 36 k-points, spin-polarised): 42 min on 16 vCPUs (AMD EPYC).", "r²SCAN+U single point with Berry-phase polarisation, 79 runs (26 atoms, 60 k-points, spin-polarised): 97 s to 3.6 min each on 16 vCPUs (AMD EPYC), summing to 2.7 h.", "HSE06 single point (26 atoms, 12 k-points, spin-polarised): 51 s on 16 vCPUs (AMD EPYC).", "HSE06 DFPT permittivity and Born charges with their ground state (26 atoms, 12 k-points, spin-polarised): 30 min on 16 vCPUs (AMD EPYC).", "PBEsol+U single point, 2 runs (26 atoms, spin-polarised): 33 s (36 k-points) and 59 s (144 k-points) on 4 vCPUs.", "PBEsol+U single point (26 atoms, 144 k-points, spin-polarised): 32 s on 16 vCPUs (AMD EPYC).", "PBEsol+U single point with band energies, 3 runs (26 atoms, 144 k-points, spin-polarised): from 36 s (bands at 15 k-points) to 52 s (bands at 94 k-points) on 16 vCPUs (AMD EPYC), summing to 2.2 min.", "PBEsol+U single point with band energies, 3 runs (26 atoms, 144 k-points, spin-polarised): from 85 s (bands at 15 k-points) to 5.2 min (bands at 94 k-points) on 4 vCPUs (Intel Xeon), summing to 9.3 min.", "PBEsol+U DFPT permittivity and Born charges with their ground state, 2 runs (26 atoms, spin-polarised): 1.8 min (12 k-points) and 5.1 min (36 k-points, 144-point k-mesh for the field's response in a reduced basis) on 16 vCPUs (AMD EPYC).", "PBEsol+U relaxation (26 atoms, 36 k-points, spin-polarised, 5 steps): 14 s on 16 vCPUs (AMD EPYC).", "PBEsol+U DFPT Γ-point phonons, permittivity and Born charges with their ground state (26 atoms, 36 k-points, 144-point k-mesh for the field's response in a reduced basis, spin-polarised): 72 min on 16 vCPUs (AMD EPYC).", "Together these used 85 vCPU-hours."]}}